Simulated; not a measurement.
{"formula": "PtAg4Au7", "space_group": "P-1", "property": "electric field gradients and quadrupole couplings", "method": {"name": "r²SCAN", "program": "dft", "known_error": "These runs use's own PAW data, which differ from the ground state's."}, "notes": ["The gradients are for atoms at rest. Vzz is the tensor's principal value of largest size. A coupling is the size of eQVzz/h, for the isotope's tabulated quadrupole moment Q (Stone, IAEA, INDC(NDS)-0833, 2021). A site's number counts its element's sites in the structure's order.", "Spin–orbit coupling is left out, which can move the gradients at and beside Pt and Au. In our tests it moved some heavy elements' by next to nothing, and Bi's in Bi₂Se₃ by over half.", "We haven't compared a gradient at Pt with measurement, so the known error doesn't cover it."], "caution": "Some of these results are doubtful; see the notes after them.", "structure": {"cell": {"a": 5.777, "b": 6.463, "c": 6.492, "alpha": 72.85, "beta": 77.56, "gamma": 63.48}, "sites": [["Pt", "1a", 0, 0, 0], ["Ag", "2i", 0.1669, 0.3326, 0.6657], ["Ag", "2i", 0.4157, 0.8337, 0.6674], ["Au", "1d", 0.5, 0, 0], ["Au", "2i", 0.0849, 0.1644, 0.33], ["Au", "2i", 0.2476, 0.5046, 0.0011], ["Au", "2i", 0.3309, 0.6676, 0.3342]], "relaxed_in": "r²SCAN", "starting_structure": "a calculated one from the Alexandria database"}, "values": {"sites": {"Pt": {"Vzz_1e21_V_per_m2": 3.47, "asymmetry": 0.19}, "Ag1": {"Vzz_1e21_V_per_m2": -1.96, "asymmetry": 0.73}, "Ag2": {"Vzz_1e21_V_per_m2": 1.19, "asymmetry": 0.12}, "Au1": {"Vzz_1e21_V_per_m2": -8.49, "asymmetry": 0.64, "Vzz_axis": "at 16° to its shortest bond (to Pt)", "isotope": "197Au", "quadrupole_coupling_size_MHz": 112, "highest_NQR_line_MHz": 59.9}, "Au2": {"Vzz_1e21_V_per_m2": -4.12, "asymmetry": 0.44, "Vzz_axis": "at 23° to its shortest bond (to Pt)", "isotope": "197Au", "quadrupole_coupling_size_MHz": 54.5, "highest_NQR_line_MHz": 28.1}, "Au3": {"Vzz_1e21_V_per_m2": 4.49, "asymmetry": 0.79, "Vzz_axis": "at 87° to its shortest bond (to Pt)", "isotope": "197Au", "quadrupole_coupling_size_MHz": 59.3, "highest_NQR_line_MHz": 32.6}, "Au4": {"Vzz_1e21_V_per_m2": -6.66, "asymmetry": 0.52, "Vzz_axis": "along its bonds to Au and Pt", "isotope": "197Au", "quadrupole_coupling_size_MHz": 88.1, "highest_NQR_line_MHz": 45.9}}}, "ground_state": {"method": "r²SCAN", "program": "dft", "energy_above_hull_meV_per_atom": 12, "magnetic_order": "none"}, "notes_on_the_results": {"notes": ["At Au2, a coarser mesh of k-points changes the gradient by 12%.", "At Au3, a coarser mesh of k-points changes the gradient by 7%.", "At Au4, a coarser mesh of k-points changes the gradient by 6%.", "By Löwdin's projections in the DFT code, Au1's d orbitals hold 9.76 electrons, and dxy + dx²−y² − (dxz + dyz)/2 − dz² is +0.02, with z along the axis of Vzz; Au3's d orbitals hold 9.78 electrons, and dxy + dx²−y² − (dxz + dyz)/2 − dz² is −0.01, with z along the axis of Vzz; Au4's d orbitals hold 9.78 electrons, and dxy + dx²−y² − (dxz + dyz)/2 − dz² is +0.02, with z along the axis of Vzz. These counts move charge from anions to cations, so they compare only between sites with like neighbours, and to about 0.03 electron. A positive imbalance makes Vzz more positive, but uneven p orbitals, which aren't counted, often outweigh it.", "The gradient at Pt is what is left of large parts that cancel.", "The gradient at Au1, Au2, Au3 and Au4 is less sure than the known error says. Those of linear gold(I) were 11 to 38% too small, and those of square-planar gold(III) up to 1.9 mm/s off, most of all where the measured one is near zero.", "At Pt, Ag1 and Ag2, a coarser mesh of k-points may change the gradient by up to a quarter, or by 0.04 × 10²¹ V/m² where it is small."]}, "run_times": {"this_property": ["r²SCAN single point with electric field gradients (12 atoms, 990 k-points): 68 s on 16 vCPUs (Intel Xeon).", "r²SCAN single point with electric field gradients on a coarser k-mesh as a check (12 atoms, 504 k-points): 64 s on 16 vCPUs (Intel Xeon).", "r²SCAN single point (12 atoms, 504 k-points): 58 s on 16 vCPUs (Intel Xeon).", "Together these used 51 vCPU-minutes."]}}